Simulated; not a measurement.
{"formula": "La3CuO6", "space_group": "P2/m", "property": "vacancy", "of": {"defect": "O vacancy", "site": ["O", "2j", 0.5, 0.2546, 0], "charge": 0}, "method": {"name": "r²SCAN supercell, relaxed in a fixed cell", "program": "dft", "known_error": "In 25 pure metals the vacancy's energy was 0.3 eV from the measured one on average and up to 1.1 eV off, and O's in twelve oxides 0.8 eV and up to 1.9; no alloy or metallic compound was checked, and of magnetic compounds only two oxides, whose O vacancies were 0.3 and 0.9 eV too high."}, "notes": ["It is in a supercell of 60 atoms that repeats every 10.3 Å.", "In the compound the chemical potential of O is at most its element's, and wherever it is lower, the vacancy costs less by as much.", "This functional tends to spread electrons that may really be localised, with a distortion and a deep level, and no starting structure was made to localise a single one.", "Only the neutral defect was calculated, though in a crystal with a gap a charged one may cost less.", "An element's sites are numbered in the order in which the structure lists them.", "The remaining notes are on the crystal's structure and ground state.", "In our tests on oxides and fluorides of Cu or Ag that is beyond divalent, the gap in r²SCAN was typically 45 to 65% narrower than HSE06's, which may itself be too wide."], "caution": "Some of these results are doubtful; see the notes after them.", "structure": {"cell": {"a": 3.983, "b": 5.605, "c": 6.849, "beta": 103.64}, "sites": [["La", "1a", 0, 0, 0], ["La", "2n", 0.3857, 0.5, 0.7191], ["Cu", "1c", 0, 0, 0.5], ["O", "2j", 0.5, 0.2546, 0], ["O", "4o", 0.1296, 0.237, 0.3439]], "relaxed_in": "r²SCAN", "starting_structure": "a calculated one, made by putting other elements into a structure from the Materials Project or the Crystallography Open Database and relaxing it with the learned potential PET-OMat"}, "values": {"formation_energy_with_its_atom_put_in_its_element_eV": 2.35, "the_same_with_no_atom_moved_eV": 4.55, "element_as": "O₂ molecules", "change_of_net_moment_muB": null}, "ground_state": {"method": "r²SCAN", "program": "dft", "energy_above_hull_meV_per_atom": 2, "magnetic_order": "none"}, "notes_on_the_results": {"notes": ["Of the sites that DFT relaxed, the cheapest is O1. In the unrelaxed cell, electrons or holes crowd the bands, for which our own rough estimate has taken 0.61 eV off. Without such corrections, relaxing gains 2.33 eV.", "Relaxing moves the nearest atoms: 4 La by 0.15 to 0.26 Å outwards; 1 O by 0.30 Å inwards.", "It has no moment. A state with 2.0 μB lies 0.30 eV lower in this cell. It was set aside, since it lies higher once each has its estimated correction for band filling. That estimate is rough for such a vacancy, so its moment is unsure. The crystal's gap in r²SCAN is 1.13 eV, and the vacancy leaves 2.0 electrons in the conduction band or near it. Electrons or holes crowd the band of so small a cell, and an estimate of that, 0.45 eV, has been taken off the energy. Even so, the vacancy's energy can lie 0.5 eV from a lone one's.", "A learned potential (PET-OMat) gave DFT its first guesses, and found no other low minimum by pushing the atoms around this vacancy. Also relaxed: O2, 0.21 eV higher, but 0.24 eV lower without our estimates for crowded bands (its largest move is O's 0.29 Å and its highest filled level lies about 1.0 eV above the valence band).", "The remaining notes are on the crystal's structure and ground state.", "The crystal's relaxation began in space group P-1 with 10 atoms in the primitive cell, and ended within 0.03 Å of the higher symmetry of space group P2/m."]}, "run_times": {"this_property": ["The learned potential PET-OMat, relaxations of a supercell with a vacancy (59 atoms, 2 defect positions): 33 s on 16 vCPUs (AMD EPYC).", "r²SCAN relaxation in a fixed cell, 4 runs (9 k-points): from 25 s (59 atoms, 8 steps) to 54 s (59 atoms, spin-polarised, 11 steps) on 16 vCPUs, summing to 2.6 min.", "r²SCAN single point, 8 runs (59 atoms): from 11 s (9 k-points) to 2.2 min (9 k-points, spin-polarised) on 16 vCPUs, summing to 6.1 min.", "r²SCAN single point, 2 runs (10 atoms): 8 s (54 k-points) and 19 s (96 k-points) on 4 vCPUs (Intel Xeon).", "Together these used 2.5 vCPU-hours.", "Its runs, timed or not, include those on the perfect crystal, but not any shared ones behind its element's energy."]}}